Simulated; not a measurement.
{"formula": "Fr2KPdF6", "space_group": "I4/mmm", "property": "refractive index and optical absorption", "method": {"name": "r²SCAN by independent particles, moved to HSE06's gap, without excitons, local fields, phonons or spin–orbit coupling", "program": "dft", "known_error": "We have no test on magnets, and in our tests on 54 other crystals with direct gaps over 1.2 eV, it missed the refractive index measured below the gap by 3% on average."}, "notes": ["Spin–orbit coupling, which is left out, may change the gap and this spectrum.", "The onsets share the error of HSE06's gap. In our one test on a magnet of a 4d or 5d metal HSE06's gap was about 2 eV wider than the measured one, and in 44 magnetic insulators of 3d metals it missed by 0.7 eV on average.", "The remaining notes are on the crystal's structure and ground state.", "Rough estimates, from structures that learned potentials relaxed, put some other structures of this formula higher, and DFT didn't calculate them.", "Nearly all the compounds of Fr from which the hull is built are copies of like elements' compounds, so a missing competing phase is likelier than usual.", "r²SCAN can choose the wrong magnetic order, or give one to a crystal that really has none."], "caution": "Some of these results are doubtful; see the notes after them.", "structure": {"cell": {"a": 6.434, "c": 9.513}, "sites": [["Fr", "4d", 0, 0.5, 0.25], ["K", "2a", 0, 0, 0], ["Pd", "2b", 0, 0, 0.5], ["F", "4e", 0, 0, 0.2693], ["F", "8h", 0.2835, 0.2835, 0]], "relaxed_in": "r²SCAN", "starting_structure": "a guess, made by putting other elements into another crystal's structure, with its cell estimated from like compounds, by learned potentials and a fit to DFT's volumes"}, "values": {"refractive_index_at_long_wavelengths": 1.61, "electronic_permittivity": 2.6, "refractive_index_at_589_nm": 1.63, "refractive_index_at_589_nm_by_polarisation": {"across c": 1.64, "along c": 1.63}, "birefringence_at_long_wavelengths": 0.015, "birefringence_at_589_nm": 0.01, "abbe_number": 40, "onset_of_direct_absorption_at_1_per_μm_eV": 3.45, "onset_above_band_gap_eV": 0.53, "onset_of_direct_absorption_at_10_per_μm_eV": 5.95, "direct_absorption_at_589_nm_per_μm": 0, "efficiency_of_an_ideal_solar_cell_0.5_μm_thick_by_direct_absorption_percent": 0.9}, "ground_state": {"method": "r²SCAN", "program": "dft", "energy_above_hull_meV_per_atom": 0, "magnetic_order": "antiferromagnetic"}, "notes_on_the_results": {"notes": ["Every transition is moved up by 1.77 eV, which makes the least direct gap 2.93 eV, as in HSE06. That is also its band gap, to within 0.02 eV.", "The transition across r²SCAN's least direct gap is forbidden or nearly so: its Kane energy 2|p|²/m is under 0.01 eV. No transition at that point up to 3.0 eV higher has a mean Kane energy of 1 eV.", "Direct absorption that is under 1 per μm, but can still matter in a thick piece, begins at the least direct gap of 2.93 eV.", "Some polarisation reaches 1 per μm at 2.93 eV, but from 2.98 to 3.43 eV none does, and only at 3.46 eV do they all. By axis, it is first reached at 3.46 eV across c and 3.44 eV along c. In between, the strongest absorption falls back to 0.00 per μm, at 3.18 eV.", "Up to 10 eV, the mean ε₂, smoothed by 0.1 eV, has peaks of 0.20 at 3.5 eV, 3.1 at 6.1 eV, 3.8 at 7.3 eV and 3.8 at 7.8 eV.", "Sunlight (AM1.5G) offers 2.3 mA/cm² above the band gap of 2.92 eV, of which a film 500 nm thick on a mirror, with no reflection at its front, absorbs 0.4. With only the radiative loss of a perfect absorber with that gap, a film's efficiency would be 0.9%. That is as uncertain as the absorption near the edge.", "The shift exceeds the gap that it corrects, so the strength of the absorption near the edge is uncertain. Where that absorption is strong, the index is uncertain too, even at long wavelengths. In a magnet one shift for all transitions is crude, and those within an ion's own shell, which colour many such crystals, are missing.", "A weaker band lies below the main absorption, and the onset at 1 per μm may be either's.", "The remaining notes are on the crystal's structure and ground state.", "Without a U, the gap in r²SCAN of a compound with moments on an open d shell can be several times too narrow."]}, "run_times": {"this_property": ["HSE06 single point with band energies (20 atoms, 15 k-points, bands at 3 k-points, spin-polarised): 35 s on 32 vCPUs (Intel Xeon).", "r²SCAN single point with independent-particle optics, 2 runs (20 atoms, 108 k-points, spin-polarised): 36 s (1 k-point for the optics, 38 empty bands) and 8.4 min (86 empty bands, k·p interpolation between the k-points) on 16 vCPUs (AMD EPYC).", "Together these used 2.7 vCPU-hours."]}}